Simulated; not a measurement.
{"formula": "AlBS3", "space_group": "Cmc2_1", "property": "electronic permittivity and Born charges", "method": {"name": "HSE06 perturbation theory, with the ions held, on the structure from r²SCAN+rVV10", "program": "dft", "known_error": "In our tests of HSE06 on 19 crystals without moments, the electronic permittivity was typically 2% from the measured one, and at worst 35% too low."}, "notes": ["The indices and the reflectance, at normal incidence, hold well below the gap and above the vibrations, and the polarisability is by Clausius and Mossotti's relation. A single permittivity is a mean over directions, and the single index and the reflectance follow from the mean electronic permittivity. The principal indices are listed lowest first, and the birefringence is their spread.", "Tensors have x along a and y in the plane of a and b, and a Born tensor is that of the atom at its site's listed position, with a row for each direction of the field. An element's sites are numbered in the structure's order.", "The structure's stability wasn't tested in HSE06.", "The remaining notes are on the crystal's structure and ground state.", "The gap in r²SCAN+rVV10 is typically 20 to 30% too narrow, by our tests."], "values": {"electronic_permittivity": 5.4, "refractive_index": 2.32, "principal_refractive_indices": [2.112, 2.421, 2.423], "birefringence": 0.311, "reflectance_below_the_gap": 0.159, "electronic_polarisability_Å3_per_formula_unit": 11.8, "electronic_permittivity_tensor": [[5.87, 0, 0], [0, 4.46, 0], [0, 0, 5.86]], "born_charges_e": [{"site": "Al", "mean": 2.88, "tensor": [[3.15, 0, 0], [0, 2.1, 0.22], [0, 0.03, 3.38]]}, {"site": "B", "mean": 1.63, "tensor": [[1.97, 0, 0], [0, 0.91, -0.2], [0, -0.54, 2.01]]}, {"site": "S1", "mean": -1.28, "tensor": [[-2.1, 0, 0], [0, -0.57, -0.15], [0, -0.3, -1.18]]}, {"site": "S2", "mean": -1.65, "tensor": [[-1.48, 0, 0], [0, -1.65, -0.15], [0, -0.09, -1.83]]}, {"site": "S3", "mean": -1.57, "tensor": [[-1.54, 0, 0], [0, -0.79, -0.22], [0, -0.31, -2.38]]}]}, "structure": {"cell": {"a": 3.3, "b": 18.433, "c": 5.489}, "sites": [["Al", "4a", 0, 0.1697, 0], ["B", "4a", 0, 0.3781, 0.0597], ["S", "4a", 0, 0.0739, 0.6961], ["S", "4a", 0, 0.2833, 0.2223], ["S", "4a", 0, 0.388, 0.7194]], "relaxed_in": "r²SCAN+rVV10", "starting_structure": "a calculated one from the Alexandria database"}, "ground_state": {"method": "r²SCAN+rVV10", "program": "dft", "energy_above_hull_meV_per_atom": 38, "magnetic_order": "none"}, "notes_on_the_results": {"notes": ["Light that passes straight through the layers has indices of 2.421 and 2.423, which differ by 0.002."]}, "run_times": {"this_property": ["HSE06 single point (10 atoms, 36 k-points): 13 s on 16 vCPUs (Intel Xeon).", "HSE06 DFPT permittivity and Born charges with their ground state (10 atoms, 36 k-points, further k-points of its own for the field's response): 1.7 min on 16 vCPUs (Intel Xeon).", "Together these used 31 vCPU-minutes."]}}